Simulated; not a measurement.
{"material": "amorphous SiO₂/largely crystalline HfO₂ with an oxide layer of 75% Mg and 25% W", "family": "dipole layers between amorphous silica and largely crystalline hafnia", "design": {"dopant": "Mg", "codopant": "W", "share": 25}, "added_cations_1e14_per_cm2": {"Mg": 5.44, "W": 1.81}, "method": "Learned potentials made this structure. NEP89 quenched the two films, and PET-MAD relaxed them, and then, with every mass set to 25 u, melted the middle of the stack at 5000 K, held it at 3200 K for 4.5 ps, cooled it to 1400 K in 9 ps and then to 100 K, and relaxed it. r²SCAN at 500 eV (PAW, Γ point, dipole correction) then relaxed it for up to 12 steps, towards 0.12 eV/Å. Atoms tagged 0 stayed where the potentials put them, and those tagged 2 moved as one body. The undoped stacks' and crystalline oxides' values were calculated beforehand in the DFT code, with the same PAW files. A threshold shift is the vacuum step of a blank, which is the same stack with a layer of HfO₂, less this stack's.", "check_against_measurements": "This method missed its check: for six elements, differences between mean shifts were 0.32 V off, where 0.25 was allowed and predicting no change gives 0.44. That supports a large change's direction, and not its size. The other quantities are unchecked. No measured shift was compared for W.", "limits": "There is no silicon channel, gate metal or fixed charge, and the layer was put at the interface by hand. The potentials have no explicit long-range electrostatics. PET-MAD's energies favour large dipoles more than r²SCAN's do, so it probably exaggerates differences between layers. The slab's free faces can set its gap. The melt's height is fixed by an assumed volume for each oxide, which the added thickness mostly repeats.", "note": "This is one small glass. Its step scatters from glass to glass by 0.6 to 1.2 V, depending on the layer, so only the mean of many is a prediction. A state's shares are as the DFT code divides it among the atoms, and another division would give other shares.", "zero_of_the_shifts": "The blank only adds HfO₂ to HfO₂, which should shift nothing, yet its vacuum step lies 0.26 ± 0.05 V from that of the stack with no layer, for an unknown cause. So the zero of these shifts is unsure by about that much, and those from the blank were mostly more negative than the measured ones. This layer's mean shift is negative from the blank and positive from the stack with no layer, so the calculation doesn't show which way it moves a threshold.", "threshold_shift_of_all_cells_V": {"mean": -0.252, "standard_error": 0.067, "cells": 127, "mean_from_the_stack_with_no_layer": 0.016}, "r2SCAN": {"vacuum_step_hafnia_less_silica_eV": -1.548, "slab_gap_eV": 3.021, "highest_filled_state_shares": {"Si": 0.04, "O": 0.94, "Hf": 0.0, "W": 0.0, "Mg": 0.01}, "lowest_empty_state_shares": {"Si": 0.0, "O": 0.42, "Hf": 0.05, "W": 0.53, "Mg": 0.01}, "threshold_shift_V": -0.293, "largest_force_left_eV_per_angstrom": 0.075, "dopants": {"Mg": {"effective_coordination_number": 3.95, "oxygen_bond_angstrom": 2.01, "share_of_its_oxygens_on_Si": 0.54, "share_of_its_oxygens_on_Hf": 0.5}, "W": {"effective_coordination_number": 4.36, "oxygen_bond_angstrom": 1.829, "share_of_its_oxygens_on_Si": 0.0, "share_of_its_oxygens_on_Hf": 0.7}}, "Si_O_Si_bridges": 42, "oxygens_on_one_Si": 12, "O_O_bonds": 0}, "structure_from_the_learned_potentials": {"cell_angstrom": [10.5, 10.5, 29.0], "elements": "Si O O O O Si Si O O O Si O Si O O Si Si O Si Si O O O O O O O Si O O Si O O O O O O O Si O Si Si O O Si O Si O O O O Si O O O O Si O O O Si O O Si O O Si O O Si Si Si O O O O Hf O O Hf Hf O O O O O Hf O O O O O Hf O O O Hf O O O O O O Hf O O Hf Hf Hf O O O O O Hf O O Hf Hf Hf O O Hf O O Hf O O O O Hf Hf O O Hf O Hf O Hf Hf O Hf Hf O O O O O O O O W O Mg O Mg O W Mg O O Mg Mg Mg", "tags": "11111010010010001101010101001101001111001001101010010010000111100101101111211121121112111212112221221111212212122111111222222121212211222212222211111111111111111111", "positions_angstrom": [[6.114, 2.717, 11.996], [10.197, 9.118, 11.822], [3.172, 5.565, 12.44], [10.002, 4.314, 15.78], [9.302, 5.97, 10.865], [1.683, 9.349, 6.051], [9.113, 6.985, 9.657], [3.358, 4.165, 8.647], [4.925, 0.256, 5.809], [8.279, 8.244, 10.284], [9.61, 0.079, 6.236], [5.833, 0.377, 8.276], [3.742, 9.01, 14.456], [0.012, 7.313, 8.928], [5.95, 8.423, 5.48], [5.747, 9.278, 8.546], [8.502, 1.981, 10.141], [1.389, 1.419, 11.98], [7.364, 8.308, 6.324], [4.944, 10.16, 11.724], [2.105, 6.207, 7.895], [7.568, 5.759, 15.122], [8.967, 1.576, 6.058], [6.842, 2.994, 13.423], [4.511, 8.769, 7.6], [5.561, 9.255, 10.295], [7.072, 8.589, 7.907], [4.584, 9.181, 6.006], [9.124, 4.706, 13.012], [3.742, 10.078, 15.784], [1.116, 0.447, 8.356], [5.48, 1.17, 11.961], [8.209, 4.13, 6.748], [3.106, 8.949, 5.328], [8.507, 7.212, 13.079], [1.11, 3.892, 12.429], [7.23, 2.673, 10.825], [8.66, 0.39, 10.37], [8.014, 2.541, 6.98], [8.266, 6.064, 8.648], [8.382, 7.129, 14.783], [0.682, 6.831, 7.523], [0.907, 7.991, 6.445], [9.838, 2.241, 13.507], [8.798, 9.562, 11.28], [1.533, 2.036, 8.341], [0.244, 2.56, 12.17], [8.243, 2.182, 8.552], [1.523, 5.344, 10.341], [2.145, 10.183, 7.363], [6.48, 2.259, 6.572], [2.344, 0.784, 10.852], [10.131, 0.107, 7.793], [10.202, 5.732, 6.867], [7.494, 9.597, 12.296], [7.892, 6.78, 6.154], [8.597, 5.654, 7.098], [3.987, 2.076, 7.382], [8.492, 9.428, 5.916], [0.625, 6.442, 12.649], [1.661, 5.319, 11.974], [3.985, 6.047, 10.051], [9.847, 2.646, 10.803], [5.31, 1.259, 7.013], [0.48, 10.253, 5.357], [3.29, 1.873, 10.045], [3.064, 2.584, 8.58], [1.359, 10.464, 9.85], [5.707, 6.403, 12.038], [2.675, 5.5, 9.214], [4.556, 5.472, 11.523], [9.519, 6.104, 12.425], [9.579, 10.136, 14.168], [5.13, 5.623, 17.602], [1.984, 9.284, 21.858], [2.277, 8.877, 13.899], [7.284, 9.194, 18.29], [7.754, 2.343, 18.433], [8.982, 9.284, 21.856], [5.529, 1.323, 19.618], [1.811, 6.51, 19.432], [3.734, 8.958, 23.671], [3.752, 5.178, 19.918], [5.302, 2.966, 18.662], [2.717, 2.377, 17.996], [1.979, 1.311, 21.656], [0.16, 9.175, 18.167], [0.217, 5.38, 20.121], [8.906, 7.994, 17.941], [5.483, 4.032, 21.857], [2.194, 10.106, 18.174], [8.984, 4.036, 21.86], [5.507, 6.657, 19.389], [4.936, 9.376, 13.248], [3.732, 1.265, 23.611], [0.232, 6.517, 23.621], [3.734, 10.397, 22.14], [5.929, 0.44, 17.824], [7.233, 6.516, 23.616], [1.984, 4.036, 21.855], [0.256, 0.067, 19.936], [7.134, 7.934, 19.782], [3.78, 0.493, 20.014], [3.74, 4.245, 18.111], [0.236, 3.706, 23.67], [0.273, 7.845, 19.688], [5.482, 7.811, 23.247], [0.232, 10.399, 22.141], [8.43, 3.714, 14.482], [7.232, 3.706, 23.672], [7.203, 0.142, 20.026], [0.232, 8.959, 23.67], [8.98, 1.312, 21.66], [5.606, 8.16, 17.704], [3.432, 8.573, 17.318], [1.543, 7.703, 17.396], [0.392, 10.241, 16.394], [9.036, 1.258, 19.546], [9.289, 3.566, 17.487], [8.982, 7.812, 23.247], [8.984, 6.563, 21.662], [3.734, 6.516, 23.619], [5.482, 2.56, 23.246], [5.48, 1.311, 21.66], [0.232, 1.266, 23.613], [1.957, 1.186, 19.372], [7.231, 8.957, 23.671], [3.595, 7.674, 19.197], [5.48, 6.559, 21.663], [9.368, 5.451, 17.963], [8.983, 2.56, 23.246], [1.982, 7.813, 23.25], [9.285, 1.936, 16.013], [7.197, 5.452, 19.972], [0.233, 5.151, 22.147], [5.484, 9.282, 21.854], [3.734, 5.149, 22.145], [7.234, 1.265, 23.617], [8.96, 6.584, 19.551], [7.233, 5.148, 22.145], [1.982, 6.563, 21.666], [1.983, 2.561, 23.242], [7.234, 10.399, 22.143], [3.733, 3.707, 23.67], [4.686, 2.595, 16.187], [3.364, 10.199, 11.435], [4.168, 7.719, 15.449], [9.948, 7.275, 15.167], [2.001, 5.219, 17.839], [7.344, 8.296, 15.274], [5.028, 3.878, 11.592], [10.454, 0.908, 15.112], [7.342, 3.53, 16.358], [3.035, 1.36, 16.22], [1.604, 1.582, 14.924], [7.488, 9.971, 14.21], [8.946, 10.427, 18.099], [6.298, 2.068, 16.754], [6.809, 7.83, 11.722], [6.821, 0.97, 15.483], [10.478, 2.461, 18.805], [5.908, 6.845, 16.017], [0.288, 6.07, 16.516], [0.448, 8.503, 13.51]]}, "structure_after_r2SCAN": {"cell_angstrom": [10.5, 10.5, 29.0], "elements": "Si O O O O Si Si O O O Si O Si O O Si Si O Si Si O O O O O O O Si O O Si O O O O O O O Si O Si Si O O Si O Si O O O O Si O O O O Si O O O Si O O Si O O Si O O Si Si Si O O O O Hf O O Hf Hf O O O O O Hf O O O O O Hf O O O Hf O O O O O O Hf O O Hf Hf Hf O O O O O Hf O O Hf Hf Hf O O Hf O O Hf O O O O Hf Hf O O Hf O Hf O Hf Hf O Hf Hf O O O O O O O O W O Mg O Mg O W Mg O O Mg Mg Mg", "tags": "11111010010010001101010101001101001111001001101010010010000111100101101111211121121112111212112221221111212212122111111222222121212211222212222211111111111111111111", "positions_angstrom": [[6.12, 2.603, 11.961], [10.272, 8.877, 11.535], [3.208, 5.389, 12.417], [10.213, 3.806, 15.532], [9.311, 5.948, 10.863], [1.683, 9.349, 6.051], [9.116, 6.962, 9.657], [3.358, 4.165, 8.647], [4.925, 0.256, 5.809], [8.192, 8.17, 10.245], [9.61, 0.079, 6.236], [5.833, 0.377, 8.276], [3.94, 8.592, 14.211], [0.012, 7.313, 8.928], [5.95, 8.423, 5.48], [5.747, 9.278, 8.546], [8.537, 1.886, 10.107], [1.432, 1.289, 11.969], [7.364, 8.308, 6.324], [4.969, 10.06, 11.635], [2.105, 6.207, 7.895], [7.712, 5.594, 15.133], [8.967, 1.576, 6.058], [6.814, 2.913, 13.388], [4.511, 8.769, 7.6], [5.591, 9.218, 10.256], [7.072, 8.589, 7.907], [4.584, 9.181, 6.006], [9.142, 4.575, 12.925], [4.001, 9.591, 15.562], [1.116, 0.447, 8.356], [5.484, 1.059, 11.953], [8.209, 4.13, 6.748], [3.106, 8.949, 5.328], [8.614, 7.117, 13.18], [1.136, 3.748, 12.404], [7.277, 2.534, 10.844], [8.704, 0.293, 10.296], [8.014, 2.541, 6.98], [8.266, 6.064, 8.648], [8.625, 6.918, 14.878], [0.682, 6.831, 7.523], [0.907, 7.991, 6.445], [9.869, 1.997, 13.415], [8.851, 9.438, 11.166], [1.533, 2.036, 8.341], [0.273, 2.415, 12.115], [8.243, 2.182, 8.552], [1.529, 5.263, 10.325], [2.145, 10.183, 7.363], [6.48, 2.259, 6.572], [2.387, 0.719, 10.813], [10.131, 0.107, 7.793], [10.202, 5.732, 6.867], [7.666, 9.509, 12.297], [7.892, 6.78, 6.154], [8.597, 5.654, 7.098], [3.987, 2.076, 7.382], [8.492, 9.428, 5.916], [0.67, 6.289, 12.618], [1.695, 5.168, 11.945], [3.987, 6.028, 10.068], [9.9, 2.539, 10.744], [5.31, 1.259, 7.013], [0.48, 10.253, 5.357], [3.307, 1.837, 10.031], [3.064, 2.584, 8.58], [1.384, 10.421, 9.826], [5.76, 6.257, 12.037], [2.675, 5.5, 9.214], [4.592, 5.359, 11.489], [9.544, 6.004, 12.418], [9.992, 9.819, 13.949], [5.352, 4.99, 17.301], [2.257, 8.606, 21.522], [2.48, 8.563, 13.642], [7.565, 8.551, 17.684], [8.084, 1.79, 18.165], [9.256, 8.606, 21.521], [5.781, 0.592, 19.29], [2.068, 5.822, 19.117], [4.008, 8.28, 23.335], [3.998, 4.48, 19.607], [5.63, 2.32, 18.444], [3.031, 1.688, 17.742], [2.253, 0.633, 21.321], [0.436, 8.511, 17.81], [0.514, 4.689, 19.802], [9.214, 7.37, 17.63], [5.756, 3.354, 21.521], [2.464, 9.388, 17.976], [9.257, 3.358, 21.524], [5.77, 6.036, 19.065], [5.079, 9.05, 12.987], [4.006, 0.587, 23.275], [0.505, 5.839, 23.286], [4.008, 9.719, 21.804], [6.286, -0.076, 17.423], [7.507, 5.838, 23.28], [2.258, 3.358, 21.519], [0.498, -0.624, 19.61], [7.378, 7.296, 19.277], [4.048, -0.216, 19.698], [4.001, 3.567, 17.797], [0.509, 3.028, 23.334], [0.565, 7.197, 19.351], [5.756, 7.133, 22.911], [0.505, 9.721, 21.805], [8.548, 3.445, 14.328], [7.505, 3.028, 23.336], [7.479, -0.512, 19.677], [0.506, 8.281, 23.334], [9.254, 0.634, 21.324], [5.762, 7.551, 17.348], [3.667, 7.981, 17.067], [1.834, 7.048, 17.059], [0.865, 9.826, 16.161], [9.302, 0.564, 19.204], [9.639, 3.023, 17.308], [9.256, 7.134, 22.912], [9.258, 5.885, 21.327], [4.008, 5.838, 23.283], [5.756, 1.882, 22.91], [5.754, 0.633, 21.324], [0.506, 0.588, 23.277], [2.192, 0.514, 19.09], [7.505, 8.279, 23.335], [3.847, 7.005, 18.916], [5.754, 5.881, 21.327], [9.733, 4.917, 17.692], [9.256, 1.882, 22.91], [2.256, 7.135, 22.915], [9.658, 1.384, 15.97], [7.476, 4.808, 19.645], [0.507, 4.473, 21.812], [5.757, 8.604, 21.519], [4.007, 4.471, 21.81], [7.507, 0.586, 23.282], [9.193, 6.009, 19.234], [7.507, 4.47, 21.809], [2.255, 5.885, 21.33], [2.257, 1.882, 22.907], [7.508, 9.72, 21.808], [4.006, 3.028, 23.335], [4.982, 2.261, 16.02], [3.391, 10.121, 11.388], [4.358, 7.232, 15.085], [10.199, 6.89, 15.153], [2.285, 4.544, 17.492], [7.787, 8.227, 15.468], [5.048, 3.76, 11.5], [10.852, 0.542, 14.97], [7.664, 3.191, 16.262], [3.415, 0.915, 15.902], [1.927, 1.358, 14.739], [7.97, 9.775, 14.167], [9.235, 9.798, 17.703], [6.618, 1.701, 16.595], [6.732, 7.818, 11.795], [7.165, 0.771, 15.198], [10.799, 1.799, 18.583], [5.915, 6.164, 15.761], [0.611, 5.491, 16.214], [0.68, 8.32, 13.148]]}, "run_times": ["melt and quench of 2 cells with the learned potential PET-MAD, 64 runs (164 atoms): 1,999 to 5,488 s each on 4 vCPUs (AMD EPYC, Intel Xeon).", "r²SCAN relaxation, 128 runs (164 atoms): 104 to 896 s each on 16 vCPUs (AMD EPYC, Intel Xeon).", "HSE06 single point, 4 runs (164 atoms): 408 to 715 s each on 16 vCPUs (AMD EPYC, Intel Xeon)."]}